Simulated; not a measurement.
{"series": "Capture at the levels of Mg_Ga–O_As in zinc-blende GaAs", "what_changes": "the charge", "about": "These values are gathered from the members' own records, and the series may have further members that aren't given here. A pair of members is compared in the methods that have both. The methods disagree on it if two put it in opposite orders, each by more than any stated margin, and it's otherwise too close to tell if one is within that margin. Signs are counted likewise. A percentage is null where the mean size is within the margin. Agreement between methods doesn't show that they're right.", "quantities": [{"quantity": "the level above the valence band, in eV", "methods_and_checks": ["DFT, in supercells of 120 to 224 sites, with the screened hybrid HSE06, r²SCAN with 1/ε∞ of exact exchange (DD-r²SCAN), the middle-range hybrid HISS and plain r²SCAN. Each has its own band edges and its own curves, along the line between the two charges' minima. A small v is a vacancy. HSE06's levels passed their lab check, missing 55 measured ones, mostly in Si, Ge and GaN, by 0.13 eV on average (10% of the gap), while HISS's and r²SCAN's failed it. HSE06's differences within a host missed by 0.14 eV, nearly their own mean size, its only three in oxides were about 0.4 eV too shallow, and no gate oxide or silicon nitride was checked."], "members": [{"member": "(0/-1)", "HSE06": 1.23, "DD-r²SCAN": 1.16, "HISS": 1.43, "r²SCAN": 0.94}, {"member": "(-1/-2)", "note": "It's outside the gap in r²SCAN.", "HSE06": 1.25, "DD-r²SCAN": 1.27, "HISS": 1.51, "r²SCAN": 1.03}], "agreement": {"margin": 0.03, "all methods": {"on_each_member's_sign": {"disagree": 0}, "on_each_pair's_order": {"agree": 0, "disagree": 0}}, "DD-r²SCAN against HSE06": {"on_each_member's_sign": {"disagree": 0}, "on_each_pair's_order": {"agree": 0, "disagree": 0}, "mean_difference": -0.025, "mean_absolute_difference_as_percent_of_the_mean_size": 3.6, "mean_absolute_difference_in_changes_between_members_as_percent_of_their_mean_size": null}, "HISS against HSE06": {"on_each_member's_sign": {"disagree": 0}, "on_each_pair's_order": {"agree": 0, "disagree": 0}, "mean_difference": 0.23, "mean_absolute_difference_as_percent_of_the_mean_size": 18.5, "mean_absolute_difference_in_changes_between_members_as_percent_of_their_mean_size": null}, "r²SCAN against HSE06": {"on_each_member's_sign": {"disagree": 0}, "on_each_pair's_order": {"agree": 0, "disagree": 0}, "mean_difference": -0.255, "mean_absolute_difference_as_percent_of_the_mean_size": 20.6, "mean_absolute_difference_in_changes_between_members_as_percent_of_their_mean_size": null}}}, {"quantity": "the mean of the two charges' relaxation energies, in eV", "methods_and_checks": ["DFT, in supercells of 120 to 224 sites, with the screened hybrid HSE06, r²SCAN with 1/ε∞ of exact exchange (DD-r²SCAN), the middle-range hybrid HISS and plain r²SCAN. Each has its own band edges and its own curves, along the line between the two charges' minima. A small v is a vacancy. These missed their lab check: 20 in HSE06, mostly in GaN, were too large by 0.17 eV on average (53% of their mean), as an offset and not a factor, though changes within a host were good to 28%."], "members": [{"member": "(0/-1)", "note": "HSE06's and r²SCAN's rest on an extended curve."}, {"member": "(-1/-2)"}]}, {"quantity": "the classical barrier to capturing an electron, in eV, where the level is in the gap and the curves give one under 2.5", "methods_and_checks": ["DFT, in supercells of 120 to 224 sites, with the screened hybrid HSE06, r²SCAN with 1/ε∞ of exact exchange (DD-r²SCAN), the middle-range hybrid HISS and plain r²SCAN. Each has its own band edges and its own curves, along the line between the two charges' minima. A small v is a vacancy. These missed their lab check: half of 16 in HSE06 were 0.12 to 2.3 eV where the measured activation energy is under 0.09, so a high one doesn't show that the real capture is slow."], "members": [{"member": "(0/-1)", "HSE06": 0.07, "DD-r²SCAN": 0.04, "HISS": 0.02}, {"member": "(-1/-2)", "HSE06": 0.08, "DD-r²SCAN": 0.09, "HISS": 0.06}]}, {"quantity": "the classical barrier to capturing a hole, in eV, where the level is in the gap and the curves give one under 2.5", "methods_and_checks": ["DFT, in supercells of 120 to 224 sites, with the screened hybrid HSE06, r²SCAN with 1/ε∞ of exact exchange (DD-r²SCAN), the middle-range hybrid HISS and plain r²SCAN. Each has its own band edges and its own curves, along the line between the two charges' minima. A small v is a vacancy. These missed their lab check: half of 16 in HSE06 were 0.12 to 2.3 eV where the measured activation energy is under 0.09, so a high one doesn't show that the real capture is slow."], "members": [{"member": "(0/-1)", "note": "HSE06's is 0.3 to 0.4, by where the extension begins. HISS's and r²SCAN's rest on an extended curve."}, {"member": "(-1/-2)", "note": "HSE06's, DD-r²SCAN's and HISS's rest on an extended curve."}]}]}